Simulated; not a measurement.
{"material": "amorphous Si₄₆Te₃₁S₂₃", "family": "selector and phase-change alloys", "design": {"base": "Si", "second": "Te", "second_percent": 31, "third": "S", "third_percent": 23, "fourth": null, "fourth_percent": 0}, "nominal_atomic_percent": {"S": 23.0, "Si": 46.0, "Te": 31.0}, "method": "One cell of this glass, which learned potentials quenched from the melt and DFT then relaxed. One cell's values scatter about the glass's. The melts were cooled under a load, which was chosen to bring six trial glasses near their measured densities. So fast a quench leaves more disorder than a real glass has, and the composition may really crystallise or unmix. VASP then calculated the cells in r²SCAN+rVV10 at one k-point, without spin. A cell counts as relaxed if no force is over 0.15 eV/Å. A learned potential proposes how the ions follow a strain or a field, and directions in which it slides are pinned. That can leave one cell's modulus a fifth too high. The moduli are Voigt's averages, an upper bound. Neighbours are counted within 0.4 Å of the sum of their covalent radii but not across four-membered rings, and their means are over the atoms. The mean bond length averages each kind of bond's median. The formation energy is from the elements' crystals and molecules, whose runs had their own cutoff and k-meshes, with no correction. The electrons' responses are plain r²SCAN's. The spectrum is of independent electrons on a finer mesh, with the empty bands raised by HSE06's shift. Tauc's line is fitted where α is 100,000 to 400,000 per cm. The index is at 1550 nm, from that spectrum alone. The index leaves out the defects' absorption, below the Tauc gap or under 0.25 eV in r²SCAN. A nearly gapless cell's index can be a fifth from the others'.", "check_against_measurements": {"summary": "Against measurements on chalcogenide films and glasses, this method's mean error, and its root-mean-square error in a change, were: density 3% low and 4% (32 cases, and 1 with no value); Young's modulus 14% low and 20% (32 cases); index 7% high and 11% (18 cases); dielectric constant κ 4% high and 24% (8 cases, and 2 with no value); Tauc gap 22% low and 29% (27 cases). Over amorphous materials of all sorts, they were 1% high and 2% for 50 bond lengths, and 1% high and 13% for 53 coordination numbers. Between like materials the Tauc gap did no better than predicting no change. There were too few cases to judge dielectric constant κ. No formation energy or thermal conductivity was compared.", "properties": {"density": {"bar": "met", "least_change_taken_as_resolved": "10%"}, "Young's modulus": {"bar": "missed, with an error in a change of 20%, against a bar of 13% and 44% for predicting no change", "least_change_taken_as_resolved": "22%"}, "refractive index": {"bar": "missed, with an error in a change of 11%, against a bar of 3.5% and 22% for predicting no change", "least_change_taken_as_resolved": "13%"}, "mean bond length": {"bar": "missed, with an error in a change of 2.7% among films, against a bar of 2% and 22% for predicting no change", "least_change_taken_as_resolved": "4%"}, "mean coordination number": {"bar": "missed, with an error in a change of 13% (15% among films), against a bar of 10% and 69% for predicting no change", "least_change_taken_as_resolved": "17%"}}, "failed": {"Tauc gap, between like materials": "an error in a change of 29%, against a bar of 9% and 24% for predicting no change"}}, "atoms_in_the_cell": {"S": 23, "Si": 46, "Te": 31}, "density_g_per_cm3": 3.445, "youngs_modulus_gpa": 28.577, "mean_coordination": 2.92, "mean_bond_length_angstrom": 2.373, "formation_energy_ev_per_atom": -0.136, "bulk_modulus_gpa": 18.674, "shear_modulus_gpa": 11.477, "failures": [], "structure_from_the_learned_potential": {"cubic_cell_side_angstrom": 14.289, "positions_angstrom": {"S": [[8.414, 2.08, 13.497], [14.233, 13.883, 1.225], [13.058, 0.733, 6.773], [5.246, 7.28, 4.029], [10.448, 13.413, 13.561], [10.753, 7.413, 10.086], [6.553, 0.06, 5.054], [4.57, 1.112, 10.179], [9.351, 6.958, 6.891], [5.291, 12.215, 11.433], [7.332, 2.375, 7.687], [9.68, 0.431, 6.488], [13.098, 5.147, 0.046], [3.396, 5.273, 1.219], [3.517, 4.764, 11.924], [5.952, 5.805, 7.282], [1.371, 1.563, 11.971], [0.914, 7.92, 14.241], [10.8, 3.383, 8.068], [3.398, 12.527, 8.444], [9.973, 11.263, 6.346], [10.706, 4.092, 11.648], [12.189, 8.488, 12.928]], "Si": [[7.542, 9.346, 1.362], [2.347, 11.445, 10.01], [10.383, 1.264, 13.798], [2.337, 4.667, 13.715], [12.321, 9.245, 4.151], [9.319, 2.529, 6.818], [5.371, 1.851, 5.112], [9.452, 12.246, 0.799], [3.304, 0.656, 11.854], [7.591, 0.388, 6.928], [5.024, 13.347, 9.637], [6.485, 8.602, 5.166], [7.255, 7.452, 7.048], [0.354, 10.295, 9.304], [13.428, 12.559, 2.734], [4.666, 11.362, 3.646], [0.858, 8.482, 10.675], [14.253, 9.058, 12.715], [4.089, 10.229, 0.454], [5.126, 5.522, 5.303], [13.25, 3.008, 14.019], [5.302, 4.142, 12.875], [5.945, 11.114, 1.673], [2.579, 12.367, 3.267], [6.74, 7.234, 0.488], [10.397, 10.604, 4.336], [0.495, 6.016, 13.332], [11.146, 9.926, 7.586], [5.502, 5.191, 0.726], [13.439, 5.935, 4.82], [8.822, 4.046, 12.673], [12.965, 8.951, 6.41], [2.77, 5.231, 5.703], [2.19, 2.934, 5.567], [11.761, 2.292, 12.234], [9.66, 8.342, 8.494], [12.398, 1.94, 8.468], [1.318, 2.551, 13.92], [3.211, 12.6, 11.873], [14.269, 2.496, 6.3], [6.496, 3.802, 4.426], [9.679, 9.892, 0.38], [2.47, 11.695, 13.834], [11.003, 9.156, 11.3], [2.792, 1.273, 0.979], [2.055, 13.328, 1.176]], "Te": [[5.449, 10.74, 5.948], [7.271, 8.892, 9.107], [11.968, 0.478, 10.457], [0.008, 11.496, 13.117], [8.579, 8.784, 3.657], [3.286, 9.091, 10.31], [7.165, 13.287, 1.234], [0.172, 6.082, 10.805], [10.761, 12.938, 3.12], [12.858, 3.524, 4.513], [9.003, 6.243, 14.03], [3.228, 1.511, 3.537], [13.452, 10.147, 2.069], [11.586, 2.168, 1.515], [12.099, 11.061, 9.743], [7.32, 12.973, 8.717], [9.036, 3.907, 4.75], [2.504, 5.783, 8.035], [4.853, 1.529, 13.734], [11.807, 6.977, 3.197], [0.129, 3.42, 8.622], [5.066, 8.418, 13.215], [12.882, 6.578, 7.186], [1.428, 6.573, 3.995], [8.937, 10.231, 12.152], [3.808, 1.735, 7.063], [6.93, 4.268, 11.006], [6.779, 3.402, 1.951], [0.598, 12.94, 4.751], [2.835, 9.751, 2.727], [0.911, 9.973, 6.91]]}}, "structure_relaxed_by_dft": {"cubic_cell_side_angstrom": 14.236, "positions_angstrom": {"S": [[8.395, 2.085, 13.514], [0.029, 13.816, 1.24], [13.15, 0.649, 6.784], [4.91, 7.085, 4.173], [10.405, 13.37, 13.574], [10.575, 7.482, 10.171], [6.504, 14.089, 5.537], [5.123, 0.954, 10.224], [9.029, 6.783, 7.102], [5.264, 11.951, 11.427], [7.535, 2.191, 7.921], [9.842, 0.33, 6.562], [13.061, 5.164, 14.06], [3.28, 5.149, 1.08], [3.602, 4.894, 11.776], [5.756, 5.559, 7.372], [1.645, 1.711, 11.274], [1.0, 7.911, 14.051], [10.946, 3.376, 7.947], [3.541, 12.578, 8.393], [9.615, 11.107, 6.195], [10.556, 4.084, 11.482], [12.162, 8.644, 12.945]], "Si": [[7.554, 9.191, 1.604], [2.331, 11.49, 9.859], [10.378, 1.26, 13.731], [2.283, 4.617, 13.433], [11.842, 9.228, 4.061], [9.413, 2.412, 6.872], [5.523, 1.742, 5.546], [9.675, 12.309, 1.121], [3.494, 0.693, 11.619], [7.813, 0.199, 7.191], [5.242, 13.126, 9.657], [6.25, 8.382, 5.214], [6.938, 7.303, 7.192], [0.205, 10.424, 9.171], [13.533, 12.564, 2.819], [4.482, 11.263, 3.53], [0.758, 8.577, 10.499], [0.001, 9.104, 12.602], [4.274, 10.254, 0.387], [4.991, 5.294, 5.365], [13.233, 3.059, 13.594], [5.253, 4.103, 12.842], [6.042, 11.083, 1.781], [2.982, 13.165, 3.332], [6.649, 7.256, 0.421], [9.825, 10.551, 4.021], [0.507, 6.06, 13.102], [10.752, 9.876, 7.51], [5.421, 5.188, 0.735], [13.319, 5.859, 4.679], [8.769, 4.029, 12.654], [12.524, 8.882, 6.308], [2.611, 5.011, 5.502], [2.323, 2.658, 5.511], [11.598, 2.297, 12.052], [9.382, 8.291, 8.586], [12.492, 1.92, 8.422], [1.282, 2.46, 13.307], [3.222, 12.581, 11.772], [0.099, 2.356, 6.195], [6.525, 3.675, 4.585], [9.702, 9.92, 0.722], [2.619, 11.78, 13.837], [10.895, 9.243, 11.353], [2.417, 1.647, 0.902], [2.18, 13.55, 1.122]], "Te": [[5.227, 10.587, 5.856], [6.994, 8.74, 9.262], [11.849, 0.474, 10.353], [0.146, 11.493, 13.201], [8.347, 8.16, 3.828], [3.163, 9.094, 10.043], [7.33, 13.248, 1.587], [0.056, 6.188, 10.591], [11.067, 13.187, 3.231], [12.902, 3.386, 4.394], [8.929, 6.21, 14.003], [3.79, 1.478, 3.649], [13.532, 10.083, 2.379], [11.784, 2.257, 1.31], [11.84, 11.075, 9.626], [7.562, 12.63, 8.868], [9.053, 3.804, 4.812], [2.253, 5.992, 7.705], [4.665, 1.587, 13.744], [11.728, 6.906, 3.006], [0.254, 3.468, 8.46], [5.057, 8.424, 13.016], [12.591, 6.499, 7.017], [1.342, 6.462, 3.825], [8.869, 10.212, 12.454], [3.915, 2.277, 7.416], [6.903, 4.27, 11.005], [6.727, 3.444, 2.06], [0.897, 13.192, 4.739], [3.025, 9.497, 2.469], [0.422, 10.163, 6.708]]}}, "run_times": ["melt and quench on a learned NEP in LAMMPS, and an anneal on PET-MAD-S 1.6, 6 runs (100 atoms): 1,048 to 1,180 s each on 4 vCPUs (AMD EPYC).", "r²SCAN+rVV10 relaxation in VASP, 6 runs (100 atoms): 380 to 1,916 s each on 16 vCPUs (AMD EPYC).", "r²SCAN response to a field in VASP, 4 runs (100 atoms): 939 to 2,521 s each on 16 vCPUs (AMD EPYC, Intel Xeon).", "r²SCAN+rVV10 force constants in VASP, 4 runs (100 atoms): 480 to 782 s each on 16 vCPUs (AMD EPYC, Intel Xeon).", "r²SCAN+rVV10 elastic constants in VASP, 6 runs (100 atoms): 991 to 1,539 s each on 16 vCPUs (AMD EPYC).", "HSE06 levels in VASP, 4 runs (100 atoms): 127 to 164 s each on 16 vCPUs (AMD EPYC, Intel Xeon).", "r²SCAN optical spectrum in VASP, 4 runs (100 atoms): 672 to 837 s each on 16 vCPUs (AMD EPYC, Intel Xeon)."]}